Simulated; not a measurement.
{"step": "Al(CH3)3I* → Al(CH3)2I* + CH3*", "face": "γ-TiAl(110)", "about": "Part of a network of reactions for the thermal atomic layer deposition of TiAl on itself. The slab was cut from the crystal at rev-vdW-DF2's lattice (a = 2.808, c = 4.064 Å), and is 8.4 Å thick, with its lowest 57% of atoms held and Al outermost. Its indices are those of the usual four-atom cell, whose a is √2 times that one. In rev-vdW-DF2 it had the lowest surface energy, by only 1 to 3%, of 8 endings of 5 low-index faces that aren't polar, each in its smallest cell, at chemical potentials midway between those of the film's equilibria with its two neighbouring solids. In rev-vdW-DF2's tests of this slab with Cl, CO and an adatom, a finer k-mesh than the energies' moved an energy of adsorption by up to 0.02 eV (1.3%), a wider cell (where the site was the same) by 0.02 eV (1.4%), and more held layers by 0.09 eV (6.0%), where the percentages are of those energies' mean size. The film is taken to be this form of the crystal, though it may grow in another, or be amorphous. The clean slab has no moment in rev-vdW-DF2, but r²SCAN+rVV10 has a magnetic state that is 5 meV an atom lower, which isn't used.", "method": "Plane-wave PAW DFT in our DFT code. rev-vdW-DF2 made the structures and vibrations, from starts that learned potentials proposed, and r²SCAN+rVV10, optB88-vdW and RPBE are single points on those structures. optB88-vdW is close kin to rev-vdW-DF2, so their agreement shows little, and RPBE has no dispersion, so it binds large fragments too weakly. A star marks what is adsorbed. Each fragment is alone in its cell on a clean face, where a film that grows is crowded and rough. Energies are electronic, with no zero-point energy unless they say so. The slab is Al48Ti36, with its lowest 48 atoms held, in a cell of 1.37 nm² by 27.5 Å, with a dipole correction. Its k-mesh is 2×2 shifted for structures and 3×3 for energies, which are extrapolated from a Gaussian smearing of 0.2 eV. Each energy had a search for lower electronic states. rev-vdW-DF2's also tested for a magnet, and the other methods have spin only where it found one. Wavenumbers are with the slab held still, so by the reduced mass the stretch of a bond to one of its atoms is too low, by up to about half where that atom is much the lighter. Reactants and products are each at their lowest found, and apart, from runs that aren't among those timed here. Atoms count as bonded within 1.22 times the sum of their covalent radii plus 0.1 Å, and hollows of different stacking aren't told apart.", "search": "The learned potential PET-MAD began 18 scans and 40 guesses with the bonds half made, and refined the lowest, which it also tried at 24 other places. Another learned potential climbed from 32 copies of the lowest tops. DFT tried 3 of the lowest paths, and a lower one may exist. Moves between sites and conformers are taken to be faster than the step. One calculator jumped between all these structures, which is the likely cause of any warning on its trajectory's energy.", "known_errors": ["Against 15 barriers of small molecules on Ru, Rh, Ir and NiAl, derived from measurements (three are those of functionals that match molecular beams, one of them RPBE), the mean absolute error was 0.41 eV (46% of the mean size) in rev-vdW-DF2, 0.50 (55%) in r²SCAN+rVV10, 0.35 (39%) in optB88-vdW and 0.16 (18%) in RPBE. On average rev-vdW-DF2 put the 7 from the gas 0.56 eV (77%) too low, the 5 splittings on the surface 0.29 eV (31%) too low and the 3 recombinations 0.28 eV (22%) too high. In rev-vdW-DF2, 29 differences between them of over 0.2 eV (0.87 on average) were 58% off, and 86% had the right sign. So rev-vdW-DF2 missed our pass mark (0.2 eV and 25%, with differences under 50% off and 85% right in sign). RPBE met it. Trends between faces are barely tested. No measured case had a halogen, a precursor or a large ligand, or was on Mo or a silicide.", "In all 26 whole reactions that were checked against tabulated enthalpies (of metal halides, carbonyls and RuO₄), all four methods put the way from the gaseous precursor to the film too far uphill, by a mean 1.6 to 1.9 eV a molecule (47% to 57% of the mean size). Their spread doesn't show this error, and how it's shared among the steps is unknown.", "A random 162 steps were searched again on PET-MAD alone, about three times as hard and from another seed. In rev-vdW-DF2 its top was over 0.1 eV lower (about 14% of a typical barrier) in 24, and that much higher in 11. Only 10 of the lower ones were converged saddles that lead to the products, and those were at most 0.5 eV lower.", "As a test of the program alone, VASP made r²SCAN+rVV10 single points on the same structures for 1099 steps of smaller fragments without spin. Its barriers differed from our DFT code's by a mean 0.004 eV (0.6% of their mean size), and by at most 0.03."], "outcome": "On the lowest proposed path DFT couldn't converge this step's saddle, so the barrier is only an estimate, which may be too high or too low. The top is no stationary point: DFT relaxed it with its reacting coordinates held where PET-MAD's path was highest, and with springs on any other bond within the adsorbate that was about to part. ", "in_rev-vdW-DF2": {"apart": {"Al(CH3)3I*": "C to 1 Al; I to 1 Al", "CH3*": "C to 1 Al"}, "at_the_top": {"bonds_to_the_slab_Å": {"C2–Al(s)": [2.0], "I14–Al(s)": [3.13]}, "own_bonds_Å": {"Al1–C6": 1.95, "Al1–C10": 1.95, "Al1–I14": 2.57}, "bader_charge_e": -0.78, "bader_charges_e": {"Al1": 2.16, "C2": -0.69, "C6": -0.74, "C10": -0.76, "I14": -0.75}, "work_function_eV": {"clean": 4.29, "with_it": 4.04}, "largest_move_of_a_slab_atom_Å": 0.34, "wavenumbers_cm-1": "14i 15 25 38 46 62 73 82 106 115 125 137 155 161 269 466 569 572 593 612 614 665 707 727 1135 1173 1184 1383 1386 1391 1391 1394 1402 2909 2911 2927 2979 2988 2994 3002 3014 3046", "structure_Å": "Al1 0.00 0.00 3.75; C2 1.79 -3.44 2.34; H3 0.76 -3.22 2.69; H4 2.09 -4.41 2.78; H5 2.47 -2.67 2.74; C6 1.01 -1.12 4.99; H7 2.09 -1.09 4.78; H8 0.85 -0.71 6.00; H9 0.69 -2.17 4.99; C10 0.37 1.87 3.35; H11 -0.22 2.28 2.52; H12 0.14 2.46 4.26; H13 1.44 2.03 3.13; I14 -2.36 -0.84 3.19; Al(s) 1.84 -3.46 0.34; Al(s) -2.23 -0.66 0.07"}}, "notes": ["Al(CH3)2I* has no energy, as it relaxed to Al(CH3)* + CH3* + I*.", "Past the top further bonds part, to give Al(CH3)2* + CH3* + I*, so the path doesn't end at the equation's products, and any backward rate follows only from detailed balance."], "run_times": ["a search for a fragment's poses with the learned potential PET-MAD (98 atoms): 568 s on 16 vCPUs (AMD EPYC).", "a search for a step's saddles with the learned potential PET-MAD (98 atoms): 3,028 s on 16 vCPUs (Intel Xeon).", "rev-vdW-DF2 search for a saddle and its ends in our DFT code, with the learned potential PET-MAD choosing the steps (98 atoms): 3,987 s on 16 vCPUs (Intel Xeon).", "rev-vdW-DF2 relaxation of a slab in our DFT code (84 atoms): 24 s on 16 vCPUs (AMD EPYC).", "rev-vdW-DF2 single point on a slab in our DFT code, with a search for lower electronic states, 3 runs (84 to 98 atoms): 22 to 333 s each on 16 vCPUs (AMD EPYC).", "r²SCAN+rVV10 single point on a slab in our DFT code, with a search for lower electronic states, 2 runs (84 to 98 atoms): 122 to 245 s each on 16 vCPUs (AMD EPYC).", "optB88-vdW single point on a slab in our DFT code, with a search for lower electronic states, 2 runs (84 to 98 atoms): 37 to 87 s each on 16 vCPUs (AMD EPYC, Intel Xeon).", "RPBE single point on a slab in our DFT code, with a search for lower electronic states, 2 runs (84 to 98 atoms): 27 to 88 s each on 16 vCPUs (AMD EPYC).", "searches for saddles and their ends with a learned potential, and not DFT (98 atoms): 9 s on one shared H100.", "rev-vdW-DF2 force constants of an adsorbate by finite differences in our DFT code, 3 runs (98 atoms): 555 to 1,282 s each on 16 vCPUs (AMD EPYC, Intel Xeon)."]}